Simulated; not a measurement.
{"formula": "K2Cd(CN)4", "space_group": "Fd-3m", "property": "the elastic constants, and the bulk, shear and Young's moduli, in HSE06+D3", "method": {"name": "small strains in HSE06, starting from the crystal as relaxed in HSE06+D3", "program": "dft", "run_in": "HSE06+D3", "as_run": ["The DFT code strained the relaxed crystal in HSE06+D3. Its stresses are corrected for a coarse k-mesh by runs of r²SCAN+rVV10."], "in_general": "The crystal is relaxed in HSE06, with D3 dispersion if its ground state is in HSE06+D3 or has layers, chains or molecules, and strained slightly along each independent direction, in its magnetic order. Each cell's atoms are relaxed on a coarse k-mesh, and r²SCAN's change of stress on a fine one corrects for that, except in magnetic, correlated or nearly gapless insulators. The moduli are Hill's means at 0 K. The DFT code relaxes the crystal and each strained cell's atoms, and gives the stresses. Our own scripts combine them and fit the constants."}, "notes": ["The DFT code strained the relaxed crystal in HSE06+D3. Its stresses are corrected for a coarse k-mesh by runs of r²SCAN+rVV10."], "structure": {"origin_choice": 2, "cell": {"a": 12.782}, "sites": [["K", "16c", 0, 0, 0], ["Cd", "8b", 0.375, 0.375, 0.375], ["C", "32e", 0.2756, 0.2756, 0.2756], ["N", "32e", 0.2234, 0.2234, 0.2234]], "relaxed_in": "HSE06+D3", "starting_structure": "a calculated one from the Materials Project"}, "values": {"bulk_modulus_in_HSE06+D3_in_GPa": 17, "shear_modulus_in_HSE06+D3_in_GPa": 3, "Young's_modulus_in_HSE06+D3_in_GPa": 8}, "notes_on_the_results": {"notes": ["Elastic constants in GPa (atoms relaxed under strains of about 1%): C₁₁ = 22.2, C₁₂ = 14.6, C₄₄ = 2.1.", "A polycrystal, by Hill's mean: bulk modulus 17.1 GPa, shear modulus 2.6 GPa, Young's modulus 7.5 GPa, Poisson's ratio 0.43.", "Held at the hybrid's lattice and not its own, and with its atoms relaxed, r²SCAN+rVV10 gives a bulk modulus of 17.9 GPa and a shear modulus of 2.4 GPa."]}, "run_times": {"this_calculation": ["r²SCAN+rVV10 relaxation in a fixed cell for the elastic constants, 3 runs (22 atoms, 4×4×4 k-mesh): from 12 s (4 steps) to 25 s (5 steps) on 16 vCPUs, summing to 55 s.", "HSE06+D3 relaxation in a fixed cell for the elastic constants, 2 runs (22 atoms, 2×2×2 k-mesh, 3 steps): 21 s each on 16 vCPUs (AMD EPYC).", "r²SCAN+rVV10 single point for the elastic constants, 2 runs (22 atoms, 2×2×2 k-mesh): 8 to 9 s each on 4 vCPUs (Intel Xeon).", "r²SCAN+rVV10 single point for the elastic constants, 2 runs (22 atoms, 4×4×4 k-mesh): 7 s each on 16 vCPUs (AMD EPYC).", "Together these used 31 vCPU-minutes."]}}